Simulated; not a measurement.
{"formula": "NaAmGeO4", "space_group": "Pnma", "property": "relaxed structure and formation energy", "method": {"name": "r²SCAN", "program": "dft", "known_error": "On compounds of Pa to Cm in our tests, with or without rVV10, it missed over 50 measured formation enthalpies by 0.07 to 0.08 eV per atom and 147 volumes by 2.2% on average."}, "notes": ["DFT took every step of the relaxation. No distortion of lower symmetry was looked for, except any that an order of spins or orbitals brings, so the crystal may be unstable against one.", "The values with spin–orbit coupling rest on a further run, with no atom moved and the spins started along c. All the others leave it out. With Pa to Cm we haven't tested the coupling's effect on the formation energy against measurement, and it can differ much between functionals and between programs.", "The hull is built from a list of measured and predicted phases of these elements, in the same method. Most of those were relaxed by a learned potential and then loosely by DFT, which in a few left the potential's cell as it was.", "In our tests the cohesive energies of Th to Cm missed by up to 1 eV per atom.", "The density takes Am's mass number as 243.", "A label such as O1 counts that element's sites, in the structure's order.", "Our list of phases has no other structure of this formula, so none was compared.", "Nearly all the compounds of Am from which the hull is built are copies of like elements' compounds, so a missing competing phase is likelier than usual.", "A partly filled 5f shell has several states in r²SCAN, and a calculation can end in one that is up to 0.1 eV per atom above the lowest, with another gap and another ranking of the magnetic orders. In our tests against measurement, r²SCAN bound trivalent americium too weakly, by about 0.8 eV for each Am atom, and tetravalent by 0.4. So it can make americium divalent where it really isn't.", "The moments on americium are the spins alone, without the orbital moment. In trivalent americium, the usual kind, the orbital moment cancels the spin, so americium may really have no moment.", "Americium has no stable isotope, so this crystal is radioactive.", "Its two gaps alone don't show whether spin–orbit coupling has inverted the bands.", "With spin–orbit coupling a gap in r²SCAN is usually too narrow, unless the bands are inverted, so it needn't be nearer the real one than the gap without.", "r²SCAN can choose the wrong magnetic order, or give one to a crystal that really has none."], "values": {"formation_energy_eV_per_atom": -2.426, "energy_above_hull_meV_per_atom": 0, "cohesive_energy_eV_per_atom": 5.08, "band_gap_eV": 0.51, "gap_is_direct": true, "least_direct_gap_eV": 0.51, "density_g_per_cm3": 6.5, "volume_Å3_per_atom": 14.69, "magnetic_order": "ferromagnetic", "kind_of_order_is_decided_in_this_method": true, "net_moment_μB_per_formula_unit": 6.0, "formation_energy_with_spin_orbit_eV_per_atom": -2.448, "band_gap_with_spin_orbit_eV": 0.34, "dimensions_of_bonding": 3, "is_polar": false, "nearest_neighbours_Å": {"Ge–O": 1.74, "Am–O": 2.26, "Na–O": 2.41}, "neighbours": {"Na": "6 O (2 at 2.41, 2 at 2.43 and 2 at 2.46 Å) [NaO₆ octahedron, angles 71 to 109°]", "Am": "6 O at 2.26 to 2.48 Å [AmO₆ octahedron, angles 66 to 118°]", "Ge": "4 O (1 at 1.74, 1 at 1.75 and 2 at 1.78 Å) [GeO₄ tetrahedron, angles 100 to 115°]", "O1": "1 Ge at 1.75 Å, 1 Am at 2.26 Å and 2 Na at 2.43 Å", "O2": "1 Ge at 1.74 Å, 1 Am at 2.34 Å and 2 Na at 2.41 Å", "O3": "1 Ge at 1.78 Å, 2 Am at 2.35 and 2.48 Å and 1 Na at 2.46 Å"}, "shortest_distances_of_other_pairs_Å": {"Na–Ge": 3.04, "Am–Ge": 3.22, "Na–Na": 3.37, "Na–Am": 3.64}, "lowest_mixture_of_other_formulas": [{"formula": "Am2GeO5", "space_group": "P2_1/c", "share_of_atoms": 0.571, "formation_energy_eV_per_atom": -2.766, "structure_is_by_analogy": true}, {"formula": "Na2GeO3", "space_group": "Cmc2_1", "share_of_atoms": 0.429, "formation_energy_eV_per_atom": -1.948, "structure_is_from": "the Materials Project"}], "energy_above_that_mixture_meV_per_atom": -10}, "structure": {"cell": {"a": 11.562, "b": 6.744, "c": 5.276}, "sites": [["Na", "4a", 0, 0, 0], ["Am", "4c", 0.2212, 0.25, 0.5182], ["Ge", "4c", 0.4078, 0.25, 0.0651], ["O", "4c", 0.0491, 0.25, 0.3135], ["O", "4c", 0.3973, 0.25, 0.7361], ["O", "8d", 0.165, 0.5486, 0.7134]], "relaxed_in": "r²SCAN", "before_relaxation": {"source": "a guess, made by putting other elements into another crystal's structure, with its cell estimated from like compounds, by learned potentials and a fit to DFT's volumes", "space_group": "Pnma", "cell": {"a": 11.646, "b": 6.603, "c": 5.296}, "sites": [["Na", "4a", 0, 0, 0], ["Am", "4c", 0.2212, 0.25, 0.5001], ["Ge", "4c", 0.4045, 0.25, 0.0593], ["O", "4c", 0.0442, 0.25, 0.3191], ["O", "4c", 0.3913, 0.25, 0.7347], ["O", "8d", 0.1708, 0.5456, 0.7091]]}}, "notes_on_the_results": {"notes": ["Through its 6 O, Na shares edges with 2 Na, 2 Am and 2 Ge, and corners with 4 Am and 2 Ge. Through its 6 O, Am shares edges with 2 Na and 1 Ge, and corners with 4 Na, 4 Am (Am–O–Am 127°) and 4 Ge. Through its 4 O, Ge shares edges with 2 Na and 1 Am, and corners with 2 Na and 4 Am.", "The formation energy is relative to bcc Na, distorted double hcp Am (antiferromagnetic in r²SCAN, unlike the real metal), diamond Ge and O₂ molecules.", "The relaxed crystal is itself among the listed phases, one built by analogy with a form of NaSmGeO₄.", "The band gap is direct, at a point near k = (0.33, 0, 0). Both edges of the gap belong to the majority spin. The valence bands are as high at Γ, to within 0.01 eV. r²SCAN puts the filled 5f levels of americium too high and the empty ones too low, so the real gap may be much wider than r²SCAN's, as it was by 1.5 to 2 eV in our tests of three dioxides. Here k is in the reciprocal axes of the conventional cell."]}, "run_times": {"relaxation_and_ground_state": ["r²SCAN single point (28 atoms, 24 k-points, spin-polarised): 2.2 min on 4 vCPUs (Intel Xeon).", "r²SCAN single point, 21 runs (spin-polarised): from 31 s (28 atoms, 48 k-points, light settings) to 4.2 min (56 atoms, 63 k-points) on 16 vCPUs, summing to 29 min.", "r²SCAN relaxation (28 atoms, 48 k-points, spin-polarised, 7 steps): 5.4 min on 16 vCPUs (Intel Xeon).", "r²SCAN single point with band energies, 3 runs (28 atoms, spin-polarised): from 62 s (36 k-points, bands at 16 k-points) to 2.7 min (126 k-points, bands at 86 k-points) on 16 vCPUs (Intel Xeon), summing to 6.1 min.", "r²SCAN+SOC single point with band energies, 2 runs (28 atoms, 36 k-points): 4.7 min (bands at 16 k-points) and 28 min (with a search for the band edges over many further k-points) on 16 vCPUs (Intel Xeon).", "Together these used 20 vCPU-hours."]}}